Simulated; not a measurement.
{"formula": "LaRhCuGaSn", "space_group": "P4/nmm", "property": "relaxed structure and formation energy", "method": {"name": "r²SCAN", "program": "dft", "known_error": "On alloys and other crystals with few anions or none in our tests, it missed measured formation enthalpies by 0.05 eV per atom and volumes by 1.5% on average. Its competing phases and elements may have used any of our builds. Put on one zero, their energies agreed within 0.13 meV per atom in nine of ten, but about one magnetic run in fifty ended in another state."}, "notes": ["A learned potential took the relaxation's first steps, and DFT finished it. No distortion of lower symmetry was looked for, except any that an order of spins or orbitals brings, so the crystal may be unstable against one.", "The values with spin–orbit coupling rest on a further run, with no atom moved. All the others leave it out.", "The hull is built from a list of measured and predicted phases of these elements, in the same method. Most of those were relaxed by a learned potential and then loosely by DFT, which in a few left the potential's cell as it was.", "In our tests the cohesive energies of 22 transition metals missed by 0.4 eV per atom on average, and a compound carries its elements' errors in proportion.", "The states at the Fermi level are averaged over about 0.1 eV.", "Our list of phases has no other structure of this formula, so none was compared.", "r²SCAN puts grey tin, the reference for Sn, about 0.1 eV per atom too far below white tin, the metal (against the real difference in Mehl et al., arXiv:2010.07168). So a metal's formation energy can be about 0.1 eV too high for each Sn atom, as our fit to measured intermetallics also finds, with a wide scatter. That changes its energy above the hull only where elemental Sn is a competing phase."], "values": {"formation_energy_eV_per_atom": -0.632, "energy_above_hull_meV_per_atom": 68, "cohesive_energy_eV_per_atom": 4.51, "band_gap_eV": 0.0, "states_at_fermi_level_per_eV_per_atom": 0.5, "unenhanced_sommerfeld_coefficient_mJ_per_K2_per_mol_of_atoms": 1.19, "density_g_per_cm3": 8.13, "volume_Å3_per_atom": 20.18, "magnetic_order": "none", "formation_energy_with_spin_orbit_eV_per_atom": -0.632, "band_gap_with_spin_orbit_eV": 0.0, "states_at_fermi_level_with_spin_orbit_per_eV_per_atom": 0.51, "dimensions_of_bonding": 3, "is_polar": false, "nearest_neighbours_Å": {"Rh–Ga": 2.44, "Cu–Ga": 2.51, "Rh–Sn": 2.67, "La–Cu": 3.25}, "neighbours": {"La": "4 Cu at 3.25 Å, 4 Rh at 3.40 Å, 5 Ga (4 at 3.41 and 1 at 3.46 Å) and 4 Sn at 3.47 Å", "Rh": "1 Ga at 2.44 Å, 4 Sn at 2.67 Å and 4 La at 3.40 Å", "Cu": "4 Ga at 2.51 Å, 4 Cu at 3.18 Å and 4 La at 3.25 Å", "Ga": "1 Rh at 2.44 Å, 4 Cu at 2.51 Å and 5 La (4 at 3.41 and 1 at 3.46 Å)", "Sn": "4 Rh at 2.67 Å, 4 Sn at 3.18 Å and 4 La at 3.47 Å [distorted cuboctahedron]"}, "shortest_distances_of_other_pairs_Å": {"Ga–Ga": 3.88}, "lowest_mixture_of_other_formulas": [{"formula": "LaCu2Sn2", "space_group": "P4/nmm", "share_of_atoms": 0.5, "formation_energy_eV_per_atom": -0.501, "structure_is_from": "the Materials Project"}, {"formula": "LaRh2Ga2", "space_group": "I4/mmm", "share_of_atoms": 0.5, "formation_energy_eV_per_atom": -0.9, "structure_is_from": "OQMD"}], "energy_above_that_mixture_meV_per_atom": 68}, "structure": {"origin_choice": 2, "cell": {"a": 4.496, "c": 9.981}, "sites": [["La", "2c", 0.25, 0.25, 0.2356], ["Rh", "2c", 0.25, 0.25, 0.6447], ["Cu", "2a", 0.75, 0.25, 0], ["Ga", "2c", 0.25, 0.25, 0.8888], ["Sn", "2b", 0.75, 0.25, 0.5]], "relaxed_in": "r²SCAN", "before_relaxation": {"source": "a calculated one from the Open Quantum Materials Database", "space_group": "P4/nmm", "origin_choice": 2, "cell": {"a": 4.507, "c": 10.105}, "sites": [["La", "2c", 0.25, 0.25, 0.2366], ["Rh", "2c", 0.25, 0.25, 0.646], ["Cu", "2a", 0.75, 0.25, 0], ["Ga", "2c", 0.25, 0.25, 0.8882], ["Sn", "2b", 0.75, 0.25, 0.5]]}}, "notes_on_the_results": {"notes": ["The formation energy is relative to double hcp La, fcc Rh, fcc Cu, α-Ga and grey Sn.", "No lower state came from starting with parallel or opposed spins."]}, "run_times": {"relaxation_and_ground_state": ["The learned potential PET-MAD, first guess at the structure, which DFT may not use (10 atoms): 15 s on 4 vCPUs (AMD EPYC).", "r²SCAN single point, 8 runs (10 atoms): from 18 s (192 k-points, light settings) to 43 s (432 k-points) on 4 vCPUs (Intel Xeon), summing to 4.2 min.", "r²SCAN single point, 4 runs (20 atoms, spin-polarised, light settings): from 9 s (98 k-points) to 24 s (96 k-points) on 16 vCPUs, summing to 62 s.", "r²SCAN relaxation (10 atoms, 196 k-points, 5 steps): 17 s on 16 vCPUs (Intel Xeon).", "r²SCAN single point with band energies (10 atoms, 216 k-points, bands at 115 k-points): 7 s on 16 vCPUs (AMD EPYC).", "r²SCAN single point with density of states (10 atoms, 147 k-points, 1,176-point k-mesh for the density of states): 10 s on 16 vCPUs (Intel Xeon).", "r²SCAN+SOC single point with density of states (10 atoms, 147 k-points, 1,176-point k-mesh for the density of states): 20 s on 16 vCPUs (AMD EPYC).", "Together these used 49 vCPU-minutes."]}}